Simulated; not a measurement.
{"formula": "SrZn2Al4", "space_group": "Cmmm", "property": "plasma frequency and Fermi velocity", "method": {"name": "r²SCAN", "program": "The DFT code and BoltzTraP2 26.3.1", "known_error": "In our tests on 28 metals, its plasma frequencies missed the measured ones by 13% in the median and were mostly too high, most of all in the magnets Fe and FeSn, at 1.7 and 2.6 times the measured."}, "notes": ["BoltzTraP2 interpolated the bands from 4968 irreducible k-points. The sums over the Fermi surface are at 300 K, without spin–orbit coupling. The plasma frequency is Drude's, unscreened. All electrons are taken to have one mean free path λ, which isn't calculated. Correlations that make electrons heavier are left out."], "values": {"plasma_frequency_eV": 6.15, "rms_fermi_velocity_1e5_m_per_s": 9.62, "resistivity_times_mean_free_path_1e-16_ohm_m2": 13.5, "lowest_plasma_frequency_eV": 4.05, "highest_plasma_frequency_eV": 7.14, "resistivity_times_mean_free_path_along_best_axis_1e-16_ohm_m2": 9.85, "resistivity_times_mean_free_path_along_worst_axis_1e-16_ohm_m2": 27.6}, "structure": {"cell": {"a": 4.142, "b": 15.192, "c": 4.263}, "sites": [["Sr", "2a", 0, 0, 0], ["Zn", "4j", 0, 0.4155, 0.5], ["Al", "4i", 0, 0.312, 0], ["Al", "4j", 0, 0.187, 0.5]], "relaxed_in": "r²SCAN", "starting_structure": "a calculated one from the Alexandria database"}, "ground_state": {"method": "r²SCAN", "program": "dft", "energy_above_hull_meV_per_atom": 43, "magnetic_order": "none"}, "notes_on_the_results": {"notes": ["The plasma frequency is 7.14 eV along a, 6.81 along c and 4.05 along b, with a root mean square of 6.15. On their own k-mesh, these sums have 0.30 states per eV and atom at the Fermi level.", "The resistivity times λ is 9.85 × 10⁻¹⁶ Ω m² along a, 11.7 along c and 27.6 along b, with a harmonic mean of 13.5."]}, "run_times": {"this_property": ["r²SCAN single point with band energies (7 atoms, 336 k-points, bands at 112 k-points): 10 s on 4 vCPUs (AMD EPYC).", "r²SCAN single point with band energies, 9 runs (7 atoms, 336 k-points): from 7 s (bands at 320 k-points) to 23 s (bands at 2,484 k-points) on 16 vCPUs (AMD EPYC), summing to 1.8 min.", "BoltzTraP2, band interpolation and Boltzmann transport, 4 runs (7 atoms, 5 bands): from 12 s (112 irreducible k-points) to 23 s (1,836 irreducible k-points) on 4 vCPUs (Intel Xeon), summing to 60 s.", "BoltzTraP2, band interpolation and Boltzmann transport (7 atoms, 5 bands, 4,968 irreducible k-points): 82 s on 32 vCPUs (AMD EPYC).", "Together these used 77 vCPU-minutes."]}}